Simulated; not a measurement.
{"formula": "HfFe2P2", "space_group": "I4/mmm", "property": "Mössbauer parameters", "of": {"nucleus": "57Fe"}, "method": {"name": "r²SCAN", "program": "dft", "known_error": "In our tests its isomer shifts missed 37 measured ones by 0.07 mm/s on average, and its splittings were typically a quarter off, but far more in FeSi, FeP and FeSe and where d orbitals are nearly degenerate."}, "notes": ["The parameters are for atoms at rest. Velocities are for the γ ray of 14.41 keV. The splitting has the sign of eQVzz, for the excited level's tabulated quadrupole moment Q of +160 mb (Stone, IAEA, INDC(NDS)-0833, 2021).", "The isomer shift is against α-iron, at room temperature, from the density at the nucleus by a straight line that is fitted to the measured shifts of 37 sites.", "Spin–orbit coupling is left out, which can move the gradients at and beside Hf. In our tests it moved some heavy elements' by next to nothing, and Bi's in Bi₂Se₃ by over half.", "The remaining notes are on the crystal's structure and ground state.", "r²SCAN puts the magnetic metals Cr, Fe and Co too low in energy beside many of their compounds, so one that has been made can seem unstable, most of all where that element is among its competing phases."], "structure": {"cell": {"a": 3.699, "c": 9.061}, "sites": [["Hf", "2a", 0, 0, 0], ["Fe", "4d", 0, 0.5, 0.25], ["P", "4e", 0, 0, 0.3749]], "relaxed_in": "r²SCAN", "starting_structure": "a calculated one from the Open Quantum Materials Database"}, "values": {"sites": {"Fe": {"isomer_shift_mm_per_s": 0.19, "quadrupole_splitting_mm_per_s": -0.03, "Vzz_1e21_V_per_m2": -0.152, "asymmetry": 0, "Vzz_axis": "along c"}}}, "ground_state": {"method": "r²SCAN", "program": "dft", "energy_above_hull_meV_per_atom": 64, "magnetic_order": "none"}, "notes_on_the_results": {"notes": ["By Löwdin's projections, Fe's d orbitals hold 7.21 electrons, and dxy + dx²−y² − (dxz + dyz)/2 − dz² is −0.10, with z along the axis of Vzz. These counts move charge from anions to cations, so they compare only between sites with like neighbours, and to about 0.03 electron. A positive imbalance makes Vzz more positive, but uneven p orbitals, which aren't counted, often outweigh it."]}, "run_times": {"this_property": ["r²SCAN single point with electric field gradients, 2 runs (5 atoms): 24 s (3,087 k-points) and 40 s (6,561 k-points) on 4 vCPUs (Intel Xeon).", "r²SCAN single point (5 atoms, 1,600 k-points): 18 s on 4 vCPUs (Intel Xeon).", "Together these used 5.5 vCPU-minutes."]}}